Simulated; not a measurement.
{"formula": "Al7BN8", "space_group": "Cm", "property": "Seebeck coefficient against doping and temperature", "of": {"carriers": "electrons"}, "method": {"name": "Boltzmann equation at a constant relaxation time, on r²SCAN's bands with spin–orbit coupling", "program": "The DFT code and BoltzTraP2 26.3.1"}, "notes": ["BoltzTraP2 interpolated the bands from 241 k-points that symmetry leaves distinct, and misses further points near the edges by about 1 meV.", "Each mass is that of one parabolic band with as many electrons and the same conductivity or Seebeck coefficient.", "The values without an axis are for grains of all orientations side by side. In so low a symmetry the axes are the conductivity's principal ones, which are found anew at each doping and temperature.", "While one sign of carrier conducts, the coefficient depends on how the relaxation time changes with energy, and not on its length. The second set of values has scattering in proportion to the density of states, which in doped crystals missed measurements by more, nearly always falling short, and sometimes had the wrong sign.", "Doping only moves the Fermi level in the static crystal's bands, which is crude at 10²¹ per cm³. Phonon drag and polarons are left out, and whether the crystal can be so doped or so heated isn't calculated.", "The remaining notes are on the crystal's structure and ground state.", "The gap in r²SCAN is typically 20 to 30% too narrow, by our tests."], "caution": "Some of these results are doubtful; see the notes after them.", "structure": {"cell": {"a": 9.765, "b": 6.091, "c": 7.182, "beta": 132.7}, "sites": [["Al", "2a", 0, 0, 0], ["Al", "2a", 0.0951, 0, 0.6771], ["Al", "2a", 0.5158, 0, 0.004], ["Al", "4b", 0.2637, 0.2519, 0.5113], ["Al", "4b", 0.3422, 0.2446, 0.1726], ["B", "2a", 0.5887, 0, 0.6741], ["N", "2a", 0.3235, 0, 0.0039], ["N", "2a", 0.4203, 0, 0.6709], ["N", "2a", 0.7938, 0, 0.9766], ["N", "2a", 0.9055, 0, 0.6749], ["N", "4b", 0.0727, 0.2707, 0.5221], ["N", "4b", 0.1504, 0.2458, 0.1743]], "relaxed_in": "r²SCAN", "starting_structure": "an ordered model of a disordered alloy, made by putting other elements into a structure from the Materials Project or the Crystallography Open Database and relaxing it with the learned potential PET-OMat"}, "values": {"net_doping_per_cm3": [1e+18, 1e+19, 1e+20, 1e+21], "seebeck_coefficient_microvolt_per_K": {"300 K": [-396, -206, -68, null], "600 K": [-490, -295, -125, null], "900 K": [-550, -354, -174, -68]}, "seebeck_coefficient_with_scattering_by_density_of_states_microvolt_per_K": {"300 K": [-342, -159, -36, null], "600 K": [-432, -238, -74, null], "900 K": [-484, -288, -108, -8]}, "seebeck_coefficient_by_axis_microvolt_per_K": {"best conducting": {"300 K": [-397, -208, -69, null], "600 K": [-493, -298, -129, null], "900 K": [-556, -360, -181, -77]}, "second": {"300 K": [-397, -208, -69, null], "600 K": [-492, -297, -128, null], "900 K": [-552, -356, -176, -66]}, "third": {"300 K": [-391, -202, -61, null], "600 K": [-480, -284, -111, null], "900 K": [-529, -332, -148, -23]}}, "conductivity_over_relaxation_time_1e18_per_ohm_m_s": {"300 K": [0.061, 0.6, 5.4, null], "600 K": [0.056, 0.56, 5.1, null], "900 K": [0.052, 0.51, 4.8, 32]}, "conductivity_over_relaxation_time_by_axis_1e18_per_ohm_m_s": {"best conducting": {"300 K": [0.077, 0.76, 7.0, null], "600 K": [0.072, 0.71, 6.7, null], "900 K": [0.067, 0.67, 6.3, 48]}, "second": {"300 K": [0.071, 0.7, 6.4, null], "600 K": [0.067, 0.66, 6.2, null], "900 K": [0.062, 0.61, 5.8, 39]}, "third": {"300 K": [0.035, 0.34, 2.8, null], "600 K": [0.03, 0.3, 2.6, null], "900 K": [0.026, 0.26, 2.2, 8.1]}}, "fermi_level_above_the_conduction_band_bottom_eV": {"300 K": [-0.05, 0.02, 0.15, null], "600 K": [-0.17, -0.04, 0.13, null], "900 K": [-0.3, -0.12, 0.1, 0.49]}, "conductivity_mass_in_electron_masses": {"300 K": [0.46, 0.47, 0.52, null], "600 K": [0.5, 0.5, 0.55, null], "900 K": [0.54, 0.55, 0.59, 0.88]}, "seebeck_mass_in_electron_masses": {"300 K": [0.47, 0.47, 0.5, null], "600 K": [0.49, 0.49, 0.51, null], "900 K": [0.52, 0.52, 0.55, 0.77]}, "highest_power_factor_over_relaxation_time_1e10_W_per_m_K2_s": {"300 K": 2.9, "600 K": 8.1, "900 K": 16}, "doping_at_that_power_factor_per_cm3": {"300 K": 3e+19, "600 K": 9e+19, "900 K": 6e+20}, "seebeck_coefficient_at_that_power_factor_microvolt_per_K": {"300 K": -130, "600 K": -132, "900 K": -86}, "with_a_coefficient_of_at_least_100_microvolt_per_K": {"highest_power_factor_over_relaxation_time_1e10_W_per_m_K2_s": {"900 K": 15}, "doping_at_that_power_factor_per_cm3": {"900 K": 4e+20}, "seebeck_coefficient_at_that_power_factor_microvolt_per_K": {"900 K": -100}}, "gap_of_these_bands_eV": 4.34}, "ground_state": {"method": "r²SCAN", "program": "dft", "energy_above_hull_meV_per_atom": 136, "magnetic_order": "none"}, "notes_on_the_results": {"notes": ["The bands have a gap of 4.34 eV, against a gap of 4.34 eV without spin–orbit coupling.", "Within 0.3 eV of their bottom, the conduction bands have minima at Γ (one valley).", "A null Seebeck coefficient at one doping is where the Fermi level would lie over 0.5 eV beyond the gap, which wasn't calculated.", "The highest power factor is sought among the dopings of 10¹⁷ to 10²¹ per cm³ that give the coefficient the carriers' own sign, and leave the Fermi level within 0.5 eV of the gap. At 900 K its coefficient is under 100 μV/K in size, so the carriers' own conduction of heat would leave a poor thermoelectric."], "on_the_method": {"known_error": "In our only tests with gaps over 1 eV in r²SCAN, on three oxides and TiCoSb, whose gaps reach 2.2 eV, it fell short of all 14 measured coefficients, typically by a third."}}, "run_times": {"this_property": ["r²SCAN+SOC single point with band energies, 3 runs (16 atoms, 4×4×4 k-mesh): from 12 s (bands at 70 k-points) to 22 s (bands at 123 k-points) on 16 vCPUs (AMD EPYC), summing to 47 s.", "BoltzTraP2, band interpolation and Boltzmann transport (16 atoms, 20 bands, 241 irreducible k-points): 12 s on 4 vCPUs (AMD EPYC).", "BoltzTraP2, band interpolation and search for valleys (16 atoms, 20 bands, 241 irreducible k-points): 5 s on 4 vCPUs (AMD EPYC).", "Together these used 14 vCPU-minutes."]}}